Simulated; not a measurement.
{"formula": "CeIr2Ge2", "space_group": "P4/nmm", "property": "electric field gradients and quadrupole couplings", "method": {"name": "r²SCAN", "program": "dft", "known_error": "These runs use the DFT code's usual PAW data, as the ground state did."}, "notes": ["The gradients are for atoms at rest. Vzz is the tensor's principal value of largest size. A coupling is the size of eQVzz/h, for the isotope's tabulated quadrupole moment Q (Stone, IAEA, INDC(NDS)-0833, 2021). A site's number counts its element's sites in the structure's order.", "Spin–orbit coupling is left out, which can move the gradients at and beside Ce and Ir. In our tests it moved some heavy elements' by next to nothing, and Bi's in Bi₂Se₃ by over half.", "The gradients are those of the magnetic state, whose order, uneven filling of the orbitals or slight distortion can give a site a gradient or an asymmetry that the structure's symmetry forbids. Where it makes a site's atoms differ, the largest is given. An NQR line leaves out the hyperfine field of that order, which would split it.", "The remaining notes are on the crystal's structure and ground state.", "r²SCAN leaves the 4f electron of trivalent Ce at the Fermi level, which can make an insulator a metal. A partly filled 4f shell has several states in r²SCAN, and a calculation can end in one that is up to 0.1 eV per atom above the lowest.", "r²SCAN can give a metal moments that are too large, or that the real one lacks, and can choose the wrong order."], "caution": "Some of these results are doubtful; see the notes after them.", "structure": {"origin_choice": 2, "cell": {"a": 4.255, "c": 10.076}, "sites": [["Ce", "2c", 0.25, 0.25, 0.2556], ["Ir", "2a", 0.75, 0.25, 0], ["Ir", "2c", 0.25, 0.25, 0.6278], ["Ge", "2b", 0.75, 0.25, 0.5], ["Ge", "2c", 0.25, 0.25, 0.8693]], "relaxed_in": "r²SCAN", "starting_structure": "a measured one from the Crystallography Open Database"}, "values": {"sites": {"Ce": {"Vzz_1e21_V_per_m2": null}, "Ir1": {"Vzz_1e21_V_per_m2": 4.18, "asymmetry": 0.0, "Vzz_axis": "along c", "isotope": "191Ir", "quadrupole_coupling_size_MHz": 82.4, "highest_NQR_line_MHz": 41.2}, "Ir2": {"Vzz_1e21_V_per_m2": -4.47, "asymmetry": 0.0, "Vzz_axis": "along c (towards a neighbouring Ge)", "isotope": "191Ir", "quadrupole_coupling_size_MHz": 88.2, "highest_NQR_line_MHz": 44.1}, "Ge1": {"Vzz_1e21_V_per_m2": -5.51, "asymmetry": 0.0, "isotope": "73Ge", "quadrupole_coupling_size_MHz": 26.1, "highest_NQR_line_MHz": 4.35}, "Ge2": {"Vzz_1e21_V_per_m2": -5.22, "asymmetry": 0.0, "isotope": "73Ge", "quadrupole_coupling_size_MHz": 24.8, "highest_NQR_line_MHz": 4.13}}}, "ground_state": {"method": "r²SCAN", "program": "dft", "energy_above_hull_meV_per_atom": 0, "magnetic_order": "ferromagnetic", "kind_of_order_is_decided_in_this_method": false}, "notes_on_the_results": {"notes": ["In 10²¹ V/m², Vzz comes out as +5.27 (asymmetry 0.00) at Ce. That isn't given as a value, since the f shell may be partly filled, and this calculation can't be relied on for which of its orbitals are filled.", "By Löwdin's projections in the DFT code, Ir1's d orbitals hold 8.06 electrons, and dxy + dx²−y² − (dxz + dyz)/2 − dz² is −0.19, with z along the axis of Vzz; Ir2's d orbitals hold 8.09 electrons, and dxy + dx²−y² − (dxz + dyz)/2 − dz² is −0.06, with z along the axis of Vzz. These counts move charge from anions to cations, so they compare only between sites with like neighbours, and to about 0.03 electron. A positive imbalance makes Vzz more positive, but uneven p orbitals, which aren't counted, often outweigh it.", "The gradient at Ir1 and Ir2 is less sure than the known error says.", "At Ge1 and Ge2, a coarser mesh of k-points may change the gradient by up to a quarter, or by 0.04 × 10²¹ V/m² where it is small.", "The remaining notes are on the crystal's structure and ground state.", "Learned potentials relaxed some other structures of this formula and put them higher, and DFT didn't calculate them, so one may still be lower.", "The magnetic order is undecided, since the lowest states are too close to rank with confidence."]}, "run_times": {"this_property": ["r²SCAN single point with electric field gradients (10 atoms, 2,250 k-points, spin-polarised): 76 s on 16 vCPUs (Intel Xeon).", "r²SCAN single point with electric field gradients on a coarser k-mesh as a check (10 atoms, 1,024 k-points, spin-polarised): 5.9 min on 4 vCPUs (Intel Xeon).", "r²SCAN single point (10 atoms, 512 k-points, spin-polarised): 61 s on 16 vCPUs (AMD EPYC).", "Together these used 60 vCPU-minutes."]}}